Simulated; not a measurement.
{"formula": "BaSrGeS4", "space_group": "P2_1/m", "property": "point defect", "of": {"defect": "Ge vacancy"}, "method": {"name": "r²SCAN+rVV10 supercell at one k-point, searched from several starting structures in PBEsol, corrected for its size, and set against HSE06's band edges", "program": "VASP 6.6.1, with our DFT code for the band edges and the permittivity, and pydefect 0.10.1 for the correction"}, "notes": ["Charges from +2 to −4 were calculated, in a supercell of 56 atoms whose images lie 11.3 Å apart. There, at one mean-value k-point, away from Γ, VASP relaxed 48 defect structures with PBEsol, and then, with r²SCAN+rVV10, the best at each charge that the defect held. A relaxation stops, often at its first step in the second functional, once it is predicted to gain under 4 meV more in the first or 8 meV in the second, and that gain is counted. One that runs out of steps may have up to 50 meV left. The size correction (after Kumagai and Oba) uses a static permittivity taken as 10 to 90 by axis. In our DFT code's perturbation theory with r²SCAN a polar vibration is imaginary, at 31i cm⁻¹, so the crystal has no static permittivity of its own, and that vibration is taken as real and very soft.", "At a charge of −2 or above, the vacancy's holes can bond the anions around it in many ways. So further starting structures brought those anions together, or moved one towards the empty site. The most promising new structures, if any, were also relaxed in r²SCAN+rVV10, and count where it finds them clearly lower. A still lower one isn't ruled out.", "The remaining notes are on the crystal's structure and ground state.", "The gap in r²SCAN+rVV10 is typically 20 to 30% too narrow, by our tests."], "caution": "Some of these results are doubtful; see the notes after them.", "values": {"host_band_gap_eV": 3.54, "stable_charges": [2, 0, -2, -4], "transition_levels": [{"charges": "+2/0", "above_valence_band_eV": 1.28, "below_conduction_band_eV": 2.26}, {"charges": "0/-2", "above_valence_band_eV": 1.62, "below_conduction_band_eV": 1.92}, {"charges": "-2/-4", "above_valence_band_eV": 2.32, "below_conduction_band_eV": 1.22}], "formation_energy_with_fermi_level_at_valence_band_top_eV": {"+2": -0.91, "+1": 0.56, "0": 1.66, "-1": 3.91, "-2": 4.89, "-3": 7.49, "-4": 9.53}, "formation_energy_with_fermi_level_in_mid_gap_eV": 1.35, "growth_for_these_energies": {"favours_the_defect": "most", "chemical_potentials_from_elements_at_0_K_eV": {"Ge": -1.7}, "in_equilibrium_with": ["solid BaS₃ from the Materials Project", "solid SrS from the Materials Project"]}, "opposite_growth": {"chemical_potentials_from_elements_at_0_K_eV": {"Ge": 0.0}, "in_equilibrium_with": ["elemental Ge"], "adds_to_formation_energy_eV": 1.7}, "capture_of_a_carrier": {"charge_before": -4, "captures": "hole", "zero_phonon_line_eV": 2.05, "relaxation_energy_eV": 0.67, "mean_phonon_energy_meV": 17, "huang_rhys_factor": 38.8, "classical_barrier_to_nonradiative_capture_eV": 0.7, "emission_peak_if_radiative_eV": 1.37, "emission_width_at_300_K_eV": 0.45}}, "structure": {"cell": {"a": 6.724, "b": 6.733, "c": 8.546, "beta": 108.42}, "sites": [["Ba", "2e", 0.2244, 0.25, 0.4287], ["Sr", "2e", 0.2756, 0.25, 0.9479], ["Ge", "2e", 0.7166, 0.25, 0.8045], ["S", "2e", 0.898, 0.25, 0.0686], ["S", "2e", 0.9101, 0.25, 0.6371], ["S", "4f", 0.4998, 0.0051, 0.2503]], "relaxed_in": "r²SCAN+rVV10", "starting_structure": "a calculated one from the Alexandria database"}, "ground_state": {"method": "r²SCAN+rVV10", "program": "our DFT code", "energy_above_hull_meV_per_atom": 0, "magnetic_order": "none"}, "notes_on_the_results": {"notes": ["By its imaginary polar vibration the perfect crystal would distort at 0 K, and these numbers are for the undistorted form.", "Aligned by the mean electrostatic potential, HSE06's valence-band top lies 0.38 eV below r²SCAN+rVV10's, and its conduction-band bottom 0.23 eV above r²SCAN+rVV10's, whose gap is 2.92 eV with the supercell's settings. Unless it is said below, a deep level stays put while those edges move, so its depth changes by that edge's shift.", "The level (+2/0) takes more than one electron at once (negative U), and there the charge +1 lies 0.18 eV higher. The level (0/−2) takes more than one electron at once (negative U), and there the charge −1 lies 0.63 eV higher. The level (−2/−4) takes more than one electron at once (negative U), and there the charge −3 lies 0.27 eV higher.", "At a charge of −4, its 4 nearest S (at first 2.21 Å away) move by 0.2 to 0.5 Å outwards. At a charge of −2, its 4 nearest S (at first 2.21 Å away) move by up to 0.3 Å outwards and 0.4 Å inwards, and two S have formed a bond of 2.11 Å. At a charge of 0, one S atom nearby moves 1.6 Å towards the site, and then has 2 S at 2.07 Å. At a charge of +2, one S atom nearby moves 2.1 Å, into the empty site, and then has 3 S at 2.05 Å.", "At a charge of −4 the defect can capture a hole from the valence-band top, which frees 2.05 eV. The atoms then move, by 8.5 amu^½ Å in mass-weighted distance, and give 0.67 eV to phonons, so the emission peaks at 1.37 eV. Of that relaxation, 0.21 eV is the correction for the cell's size, mostly for the ions' polarisation beyond it. The motion and its forces are only those within the cell. By the forces that set off that motion, the phonons' mean energy is 17 meV, and so the Huang–Rhys factor is 39. That makes the band 0.25 eV wide at half its height in the cold, and 0.45 eV at 300 K. The two states' parabolas cross 0.70 eV up, which is the classical barrier to capture without light. Any error in HSE06's gap passes into these energies. This capture is at the level (−3/−4), 2.05 eV above the valence-band top and 1.50 eV below the conduction-band bottom. That isn't among the levels above, since the state at a charge of −3 misses being stable by 0.27 eV where it comes nearest. In that state, with one unpaired electron and 86% of the atoms' spin on two S, its 4 nearest S (at first 2.21 Å away) move by up to 0.3 Å outwards. Stiff modes rule the phonons' mean energy, so the Huang–Rhys factor is a lower bound. In our tests in GaN, this method's emission peaks were 0.15 to 0.9 eV too low.", "With the Fermi level less than 0.45 eV above the valence-band top, or less than 1.16 eV below the conduction-band bottom, its energy is below zero, so it would form until it had pushed the Fermi level back.", "The size correction reaches 1.6 eV, so the energy at a charge of −4 is less sure. At a charge of +2 it has in effect become S on Ge's site beside a vacancy of S. No barrier to that change was calculated, so a plain vacancy may persist, with other levels. Only the nearest neighbours are listed, so longer bonds may be left out. HSE06 often makes so wide a gap too narrow, by a few tenths of an eV or, in the widest, by over 2 eV, so levels may lie further from one edge or both than is given, and one just inside the true gap may be missed. The edges' error also passes into the formation energies of charged states, and of those with a shallow or localised carrier."], "on_the_method": {"known_error": "This sort of defect wasn't checked systematically, but donors' levels deeper than 0.1 eV were 0.4 eV from measured ones on average, and anion vacancies' 0.6 eV; formation energies were 0.5 eV off for Schottky and Frenkel pairs, nearly all in halides, and a like calculation of neutral oxygen vacancies was 0.8 eV off."}}, "run_times": {"this_property": ["Our DFT code, r²SCAN single point, 2 runs (14 atoms): 8 s (24 k-points) and 26 s (96 k-points) on 4 vCPUs (AMD EPYC).", "Our DFT code, r²SCAN single point with band energies, 2 runs (14 atoms, 24 k-points): 8 s (bands at 37 k-points) and 10 s (bands at 84 k-points) on 16 vCPUs.", "Our DFT code, HSE06 single point with band energies (14 atoms, 24 k-points, bands at 4 k-points): 2.0 min on 16 vCPUs (AMD EPYC).", "Our DFT code, r²SCAN single point with band energies (14 atoms, 60 k-points, bands at 4 k-points): 14 s on 4 vCPUs (AMD EPYC).", "Our DFT code, r²SCAN DFPT Γ-point phonons, permittivity and Born charges with their ground state (14 atoms, 48 k-points, further k-points of its own for the field's response): 77 s on 16 vCPUs (AMD EPYC).", "pydefect, finite-size charge corrections, 44 runs: 2 to 3 s each on 4 vCPUs, summing to 1.9 min.", "Its runs, timed or not, include those on the perfect crystal, and any on an element, but not those behind its hull of competing phases."]}}